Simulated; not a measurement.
{"formula": "Cu10Te4S13", "space_group": "Cm", "property": "point defect", "of": {"defect": "Te vacancy", "site": ["Te", "2a", 0.6991, 0, 0.4696]}, "method": {"name": "HSE06 supercell at one k-point, with the atoms held where r²SCAN left them after a search in PBEsol, and corrected for its size", "program": "VASP 6.6.1, with our DFT code for the band gap and the permittivities, our DFT code for the step to the valence-band top, and pydefect 0.10.1 for the correction", "known_error": "This sort of defect wasn't checked systematically, but donors' levels deeper than 0.1 eV were 0.3 eV from measured ones on average, and anion vacancies' 0.5 eV. Any check of this hybrid's levels against measurement, here or in the notes, used r²SCAN's step from the supercell's highest filled level to the valence-band top. None was repeated with the hybrid's own step, which is used here. That step is calculated in our DFT code, and is taken to be the same in VASP."}, "notes": ["At a charge of −2 or above, the vacancy's holes can bond the anions around it in many ways. So further starting structures brought those anions together, or moved one towards the empty site. The most promising new structures, if any, were also relaxed in r²SCAN, and count where it finds them clearly lower. A still lower one isn't ruled out.", "Only the nearest neighbours are listed, so longer bonds may be left out.", "The remaining notes are on the crystal's structure and ground state.", "r²SCAN puts Cu's and Ag's filled d levels too high, so such a compound's gap is typically 0.6 to 1.1 eV too narrow, and can close."], "caution": "Some of these results are doubtful; see the notes after them.", "values": {"host_band_gap_eV": 1.25, "stable_charges": [1, 0], "further_charges_may_be_stable": true, "transition_levels": [{"charges": "+1/0", "above_valence_band_eV": 0.3, "below_conduction_band_eV": 0.95}]}, "structure": {"cell": {"a": 10.142, "b": 14.619, "c": 8.914, "beta": 124.49}, "sites": [["Cu", "2a", 0, 0, 0], ["Cu", "2a", 0.4311, 0, 0.9897], ["Cu", "4b", 0.0952, 0.3742, 0.7456], ["Cu", "4b", 0.2147, 0.2545, 0.4976], ["Cu", "4b", 0.3305, 0.1098, 0.2265], ["Cu", "4b", 0.3356, 0.3747, 0.2451], ["Te", "2a", 0.2112, 0, 0.5283], ["Te", "2a", 0.6991, 0, 0.4696], ["Te", "4b", 0.4698, 0.2646, 0.9831], ["S", "2a", 0.2286, 0, 0.02], ["S", "2a", 0.7419, 0, 0.7711], ["S", "2a", 0.9631, 0, 0.2229], ["S", "4b", 0.0781, 0.3867, 0.9921], ["S", "4b", 0.1995, 0.2363, 0.7438], ["S", "4b", 0.3419, 0.1263, 0.4807], ["S", "4b", 0.3693, 0.3747, 0.5203], ["S", "4b", 0.453, 0.2401, 0.2453]], "relaxed_in": "r²SCAN", "starting_structure": "a calculated one from the Open Quantum Materials Database"}, "ground_state": {"method": "r²SCAN", "program": "our DFT code", "energy_above_hull_meV_per_atom": 19, "magnetic_order": "none"}, "notes_on_the_results": {"notes": ["Charges from +2 to −4 were calculated, in a supercell of 54 atoms whose images lie 10.1 Å apart. There, at one mean-value k-point, away from Γ, VASP relaxed 49 defect structures with PBEsol, and then, with r²SCAN, the best at each charge that the defect held. A relaxation stops, often at its first step in the second functional, once it is predicted to gain under 4 meV more in the first or 8 meV in the second, and that gain is counted. One that runs out of steps may have up to 50 meV left. The size correction (after Kumagai and Oba) uses a static permittivity of 12.5 to 13.7 by axis. Of three sites it is on the one that is lowest at a charge of −4, by 0.25 and 0.27 eV in PBEsol. Its other charges were started only there, and on another site its levels may differ.", "VASP then ran HSE06 on six of the defect's structures and on the perfect cell, with the atoms held. Those are the states that were stable in r²SCAN or might become so, and the hybrid hasn't tested any other charge. The valence-band top is the perfect cell's highest level, moved by HSE06's own step from its k-point to the true top, and the gap of 1.2 eV is HSE06's by our DFT code. These values leave out spin–orbit coupling, which narrows the ground state's gap by 0.02 eV. The step from the perfect cell's highest filled level to the valence-band top is 0.29 eV, by two HSE06 runs in our DFT code on r²SCAN's structures: the perfect supercell at its one k-point, and the crystal's own cell on a k-mesh. Having only one k-point shifts that level, usually downwards through the exact exchange, and counting the step from it cancels that error.", "A hybrid can put a charge's structures and spins in another order than r²SCAN does, and tends to favour bonds between anions. So any other one that r²SCAN had relaxed was to be repeated too, if by r²SCAN's differences of energy it would come within 0.2 eV of being stable in HSE06, within 0.5 eV at a charge that HSE06 hadn't yet run, or within 0.8 eV where it has more such bonds than r²SCAN's choice. That added one run, at a charge of −2. For the charge of −2, a state with one more such bond lies 0.13 eV below the first one that HSE06 ran, and takes its place. r²SCAN had put it about as low as its own choice.", "As the Fermi level rises through the gap, the defect's charge goes from +1 to 0. (+1/0) lies 0.30 eV above the valence-band top and 0.95 eV below the conduction-band bottom.", "Counting from the valence-band top, the study from r²SCAN's energies, in the same gap, has (+1/0) at 0.55 eV.", "At a charge of 0, one S atom nearby moves 2.4 Å, into the empty site, and then has 2 S at 2.09 to 2.14 Å. At a charge of +1, with one unpaired electron and 70% of the atoms' spin on three S and two Cu, one S atom nearby moves 2.5 Å, into the empty site, and then has 2 S at 2.05 to 2.11 Å.", "At a charge of −4, HSE06 leaves a force of 0.9 eV/Å, net of any in the perfect cell, on an atom of a localised state that misses being stable by 0.40 eV, so that state might gain up to some tenths of an eV by relaxing.", "The study in r²SCAN has these doubts, which the hybrid hasn't tested. With the Fermi level at the conduction-band bottom, Cu on Te's site and a distant vacancy of Cu together may cost less, so there this vacancy may turn into such a pair.", "Separate calculations, on this crystal or similar ones, suggest that, at a charge of −2 or −3, the vacancy may have a lower structure than this search found, in which an atom of another element has left its own site for the empty one. So the values that this is estimated to change most aren't given, and others may be off by some tenths of an eV. The other values and notes are for the structures that were found, which may persist behind a barrier that wasn't calculated."]}, "run_times": {"this_property": ["Our DFT code, HSE06 single point with band energies (27 atoms, 3×3×3 k-mesh, bands at 5 k-points): 6.3 min on 32 vCPUs (AMD EPYC).", "Our DFT code, r²SCAN single point with band energies (27 atoms, 32 k-points, bands at 4 k-points): 13 s on 16 vCPUs (AMD EPYC).", "Our DFT code, r²SCAN DFPT Γ-point phonons, permittivity and Born charges with their ground state (27 atoms, 45 k-points, 135-point k-mesh for the density and further k-points of its own for the field's response): 14 min on 16 vCPUs (AMD EPYC).", "pydefect, finite-size charge corrections, 51 runs: 1 to 4 s each on 4 vCPUs, summing to 1.8 min.", "Our DFT code, HSE06 single point of the perfect supercell for the step to the valence-band top (54 atoms, 1 k-point): 37 s on 16 vCPUs (Intel Xeon).", "Our DFT code, HSE06 single point with band edges for the step to the valence-band top (27 atoms, 64 k-points): 2.9 min on 16 vCPUs (Intel Xeon).", "Its runs, timed or not, include those on the perfect crystal, and the semilocal search for the defect's structures."]}}